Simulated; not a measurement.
{"material": "amorphous SiO₂/largely crystalline HfO₂ with an oxide layer of 75% Ta and 25% Lu", "family": "dipole layers between amorphous silica and largely crystalline hafnia", "design": {"dopant": "Lu", "codopant": "Ta", "share": 75}, "added_cations_1e14_per_cm2": {"Lu": 1.81, "Ta": 5.44}, "method": "Learned potentials made this structure. NEP89 quenched the two films, and PET-MAD relaxed them, and then, with every mass set to 25 u, melted the middle of the stack at 5000 K, held it at 3200 K for 4.5 ps, cooled it to 1400 K in 9 ps and then to 100 K, and relaxed it. r²SCAN at 500 eV (PAW, Γ point, dipole correction) then relaxed it for up to 12 steps, towards 0.12 eV/Å. Atoms tagged 0 stayed where the potentials put them, and those tagged 2 moved as one body. The undoped stacks' and crystalline oxides' values were calculated beforehand in the DFT code, with the same PAW files. A threshold shift is the vacuum step of a blank, which is the same stack with a layer of HfO₂, less this stack's.", "check_against_measurements": "This method missed its check: for six elements, differences between mean shifts were 0.32 V off, where 0.25 was allowed and predicting no change gives 0.44. That supports a large change's direction, and not its size. The other quantities are unchecked. No measured shift was compared for Lu.", "limits": "There is no silicon channel, gate metal or fixed charge, and the layer was put at the interface by hand. The potentials have no explicit long-range electrostatics. PET-MAD's energies favour large dipoles more than r²SCAN's do, so it probably exaggerates differences between layers. The slab's free faces can set its gap. The melt's height is fixed by an assumed volume for each oxide, which the added thickness mostly repeats.", "note": "This is one small glass. Its step scatters from glass to glass by 0.6 to 1.2 V, depending on the layer, so only the mean of many is a prediction. A state's shares are as the DFT code divides it among the atoms, and another division would give other shares.", "zero_of_the_shifts": "The blank only adds HfO₂ to HfO₂, which should shift nothing, yet its vacuum step lies 0.26 ± 0.05 V from that of the stack with no layer, for an unknown cause. So the zero of these shifts is unsure by about that much, and those from the blank were mostly more negative than the measured ones.", "threshold_shift_of_all_cells_V": {"mean": 0.035, "standard_error": 0.078, "cells": 127, "mean_from_the_stack_with_no_layer": 0.296}, "r2SCAN": {"vacuum_step_hafnia_less_silica_eV": -1.81, "slab_gap_eV": 4.258, "highest_filled_state_shares": {"O": 0.96, "Si": 0.03, "Hf": 0.0, "Ta": 0.01, "Lu": 0.0}, "lowest_empty_state_shares": {"O": 0.35, "Si": 0.0, "Hf": 0.1, "Ta": 0.54, "Lu": 0.01}, "threshold_shift_V": 0.348, "largest_force_left_eV_per_angstrom": 0.064, "dopants": {"Lu": {"effective_coordination_number": 4.85, "oxygen_bond_angstrom": 2.182, "share_of_its_oxygens_on_Si": 0.38, "share_of_its_oxygens_on_Hf": 0.12}, "Ta": {"effective_coordination_number": 4.55, "oxygen_bond_angstrom": 1.906, "share_of_its_oxygens_on_Si": 0.13, "share_of_its_oxygens_on_Hf": 0.48}}, "Si_O_Si_bridges": 46, "oxygens_on_one_Si": 5, "O_O_bonds": 0}, "structure_from_the_learned_potentials": {"cell_angstrom": [10.5, 10.5, 30.0], "elements": "O Si O O O O O O O O O O O Si Si Si O O Si Si O O O O Si Si O Si Si O Si O Si O O O O Si O Si Si O O O Si O O O O O Si O O O O O O O Si O Si O Si O O Si Si Si Si O O O Hf O O Hf Hf O O O O O O O O O O O O Hf O O O Hf O Hf O O O O O O Hf O Hf O O Hf Hf Hf O O Hf O O O Hf Hf O O O O Hf O Hf Hf O Hf O Hf O Hf O O Hf Hf O O O Hf O O O Hf O O O O Ta Ta O O Ta Ta O Lu O O Ta O O O O O Lu O Ta O O O", "tags": "01100111000100001100110111110001100100111000001010010110000111100011001111121122222111212221111211212221112211212222112211212122112221122211121211111111111111111111111111", "positions_angstrom": [[9.02, 7.674, 6.296], [6.924, 9.23, 12.211], [2.585, 7.016, 11.296], [6.569, 7.898, 8.905], [5.704, 0.952, 7.947], [2.153, 8.996, 12.923], [6.164, 7.846, 12.025], [2.725, 1.897, 9.678], [7.184, 9.766, 6.358], [5.627, 4.313, 5.73], [6.888, 3.154, 7.614], [1.386, 3.346, 11.389], [9.786, 10.264, 6.255], [10.114, 6.482, 6.634], [3.222, 9.884, 6.576], [6.782, 3.162, 5.986], [8.779, 7.752, 10.504], [0.074, 7.43, 12.485], [4.653, 4.762, 6.995], [9.652, 3.538, 6.27], [5.678, 6.004, 10.605], [0.651, 5.751, 10.561], [3.261, 10.345, 8.128], [5.909, 2.915, 9.934], [6.298, 6.177, 12.167], [2.12, 6.162, 9.975], [1.996, 10.032, 10.526], [9.03, 7.606, 12.098], [9.175, 4.836, 8.892], [6.327, 1.685, 5.495], [5.993, 0.391, 6.423], [6.095, 10.138, 13.231], [2.228, 10.405, 12.123], [0.166, 2.249, 6.129], [3.303, 5.57, 6.571], [8.074, 6.31, 12.583], [5.41, 5.811, 7.961], [2.508, 6.942, 6.988], [3.739, 0.492, 12.313], [5.631, 3.282, 11.485], [7.803, 8.727, 9.609], [2.224, 7.022, 8.58], [3.272, 8.268, 6.495], [9.987, 6.098, 8.226], [8.67, 9.215, 6.786], [1.891, 0.118, 5.954], [7.202, 9.812, 10.681], [4.352, 3.371, 7.832], [6.033, 1.92, 12.233], [10.084, 5.055, 5.823], [0.534, 0.724, 6.658], [9.466, 4.029, 10.28], [1.067, 7.062, 6.276], [1.114, 0.895, 12.649], [6.477, 4.441, 12.245], [8.748, 9.251, 8.408], [8.274, 3.358, 5.414], [9.363, 3.619, 7.853], [5.638, 2.512, 8.42], [3.998, 3.415, 11.581], [5.113, 0.898, 13.053], [5.494, 6.18, 13.664], [0.14, 4.4, 11.304], [4.597, 10.316, 5.855], [0.81, 0.624, 8.287], [6.348, 6.304, 9.161], [2.773, 3.286, 10.52], [1.717, 7.483, 12.612], [2.168, 0.381, 9.177], [7.698, 5.417, 9.156], [8.411, 8.915, 12.836], [2.814, 4.708, 9.691], [0.244, 7.514, 19.074], [9.213, 6.261, 18.772], [7.243, 9.101, 20.863], [1.996, 0.728, 24.153], [2.081, 9.76, 20.458], [3.583, 5.869, 19.804], [3.745, 7.126, 24.585], [3.745, 9.933, 24.526], [7.244, 9.935, 24.533], [7.247, 1.877, 24.584], [3.746, 4.684, 24.531], [0.543, 0.633, 20.5], [7.23, 3.636, 20.956], [2.603, 0.632, 15.462], [8.986, 4.73, 22.577], [7.002, 6.043, 19.989], [8.995, 7.452, 22.769], [8.995, 0.73, 24.156], [5.494, 9.978, 22.572], [7.134, 5.542, 15.832], [1.925, 3.198, 19.115], [5.462, 9.918, 20.196], [0.23, 8.638, 20.933], [1.996, 5.978, 24.158], [7.589, 10.328, 15.927], [5.51, 3.664, 18.935], [8.985, 9.979, 22.571], [0.443, 6.023, 20.507], [7.244, 4.686, 24.539], [5.495, 4.73, 22.576], [5.497, 0.729, 24.157], [8.307, 4.007, 18.687], [5.5, 4.876, 20.489], [3.843, 8.784, 20.985], [3.746, 1.874, 24.583], [0.246, 3.315, 23.057], [0.141, 2.025, 19.205], [1.938, 4.711, 20.464], [1.993, 4.726, 22.575], [7.663, 7.806, 17.513], [3.748, 8.564, 23.054], [1.996, 2.2, 22.766], [5.496, 7.451, 22.772], [1.993, 9.975, 22.57], [3.638, 7.169, 18.22], [8.931, 4.951, 20.395], [0.244, 9.934, 24.523], [0.247, 7.126, 24.583], [3.414, 0.501, 19.741], [0.027, 3.532, 20.77], [0.246, 8.563, 23.053], [1.469, 6.374, 17.71], [7.246, 3.32, 23.06], [9.063, 9.962, 20.389], [7.247, 7.128, 24.586], [3.746, 3.315, 23.057], [3.388, 6.746, 16.193], [7.151, 2.236, 18.985], [0.248, 1.875, 24.582], [8.994, 5.98, 24.161], [5.498, 2.202, 22.771], [9.659, 9.138, 18.706], [7.416, 5.818, 17.892], [5.497, 5.979, 24.161], [8.996, 2.203, 22.769], [0.245, 4.684, 24.528], [5.389, 6.142, 17.657], [3.891, 2.345, 19.249], [3.731, 3.569, 20.966], [1.996, 7.449, 22.768], [10.14, 4.317, 12.832], [7.245, 8.569, 23.057], [2.013, 6.618, 13.953], [4.978, 8.753, 18.425], [6.895, 2.329, 16.92], [2.12, 8.462, 18.911], [1.343, 6.72, 15.777], [8.355, 1.589, 16.066], [10.274, 0.828, 15.301], [8.722, 1.398, 19.985], [3.658, 2.654, 15.515], [1.138, 10.479, 16.241], [1.193, 0.733, 17.909], [0.419, 2.432, 13.785], [1.984, 3.194, 14.925], [0.962, 8.539, 16.001], [6.566, 9.154, 17.079], [6.812, 10.495, 18.526], [9.372, 1.875, 17.579], [3.826, 2.206, 17.289], [5.615, 8.119, 15.763], [4.844, 1.616, 14.474], [8.646, 4.978, 14.279], [10.246, 5.853, 15.437], [5.251, 6.173, 15.52], [4.493, 4.347, 15.51], [8.781, 2.86, 14.698], [5.624, 1.445, 20.123]]}, "structure_after_r2SCAN": {"cell_angstrom": [10.5, 10.5, 30.0], "elements": "O Si O O O O O O O O O O O Si Si Si O O Si Si O O O O Si Si O Si Si O Si O Si O O O O Si O Si Si O O O Si O O O O O Si O O O O O O O Si O Si O Si O O Si Si Si Si O O O Hf O O Hf Hf O O O O O O O O O O O O Hf O O O Hf O Hf O O O O O O Hf O Hf O O Hf Hf Hf O O Hf O O O Hf Hf O O O O Hf O Hf Hf O Hf O Hf O Hf O O Hf Hf O O O Hf O O O Hf O O O O Ta Ta O O Ta Ta O Lu O O Ta O O O O O Lu O Ta O O O", "tags": "01100111000100001100110111110001100100111000001010010110000111100011001111121122222111212221111211212221112211212222112211212122112221122211121211111111111111111111111111", "positions_angstrom": [[9.02, 7.674, 6.296], [6.918, 9.194, 12.194], [2.591, 6.987, 11.266], [6.569, 7.898, 8.905], [5.704, 0.952, 7.947], [2.157, 8.928, 12.912], [6.155, 7.812, 12.021], [2.74, 1.875, 9.695], [7.184, 9.766, 6.358], [5.627, 4.313, 5.73], [6.888, 3.154, 7.614], [1.397, 3.323, 11.385], [9.786, 10.264, 6.255], [10.114, 6.482, 6.634], [3.222, 9.884, 6.576], [6.782, 3.162, 5.986], [8.775, 7.738, 10.488], [0.066, 7.411, 12.446], [4.653, 4.762, 6.995], [9.652, 3.538, 6.27], [5.664, 5.966, 10.591], [0.653, 5.711, 10.552], [3.261, 10.345, 8.128], [5.923, 2.897, 9.932], [6.287, 6.146, 12.133], [2.12, 6.136, 9.956], [1.975, 9.964, 10.477], [9.022, 7.58, 12.08], [9.175, 4.836, 8.892], [6.327, 1.685, 5.495], [5.993, 0.391, 6.423], [6.09, 10.098, 13.214], [2.244, 10.312, 12.065], [0.166, 2.249, 6.129], [3.303, 5.57, 6.571], [8.054, 6.288, 12.545], [5.41, 5.811, 7.961], [2.508, 6.942, 6.988], [3.767, 0.384, 12.172], [5.65, 3.246, 11.481], [7.805, 8.723, 9.602], [2.224, 7.022, 8.58], [3.272, 8.268, 6.495], [9.987, 6.098, 8.226], [8.67, 9.215, 6.786], [1.891, 0.118, 5.954], [7.197, 9.797, 10.678], [4.352, 3.371, 7.832], [6.041, 1.874, 12.214], [10.084, 5.055, 5.823], [0.534, 0.724, 6.658], [9.463, 4.0, 10.262], [1.067, 7.062, 6.276], [1.151, 0.829, 12.582], [6.538, 4.392, 12.224], [8.748, 9.251, 8.408], [8.274, 3.358, 5.414], [9.363, 3.619, 7.853], [5.638, 2.512, 8.42], [4.018, 3.396, 11.583], [5.091, 0.827, 12.969], [5.391, 6.068, 13.562], [0.138, 4.353, 11.284], [4.597, 10.316, 5.855], [0.81, 0.624, 8.287], [6.348, 6.304, 9.161], [2.787, 3.27, 10.524], [1.708, 7.419, 12.579], [2.168, 0.381, 9.177], [7.698, 5.417, 9.156], [8.404, 8.885, 12.824], [2.819, 4.684, 9.684], [0.14, 7.283, 18.925], [9.093, 6.055, 18.665], [7.145, 8.848, 20.72], [1.896, 0.485, 23.99], [1.99, 9.525, 20.298], [3.482, 5.634, 19.667], [3.645, 6.883, 24.421], [3.645, 9.69, 24.362], [7.144, 9.692, 24.37], [7.147, 1.634, 24.42], [3.646, 4.441, 24.367], [0.45, 0.394, 20.316], [7.132, 3.401, 20.794], [2.49, 0.478, 15.288], [8.886, 4.488, 22.414], [6.896, 5.807, 19.845], [8.895, 7.209, 22.606], [8.895, 0.487, 23.992], [5.394, 9.736, 22.408], [6.995, 5.323, 15.711], [1.832, 2.962, 18.959], [5.374, 9.683, 20.041], [0.128, 8.4, 20.769], [1.896, 5.735, 23.994], [7.502, 10.102, 15.783], [5.413, 3.43, 18.781], [8.885, 9.736, 22.408], [0.35, 5.786, 20.359], [7.144, 4.443, 24.375], [5.395, 4.487, 22.413], [5.397, 0.486, 23.994], [8.212, 3.79, 18.526], [5.397, 4.638, 20.331], [3.746, 8.532, 20.82], [3.646, 1.631, 24.42], [0.147, 3.072, 22.894], [0.05, 1.791, 19.038], [1.837, 4.479, 20.3], [1.893, 4.483, 22.412], [7.597, 7.577, 17.308], [3.648, 8.321, 22.891], [1.897, 1.957, 22.602], [5.396, 7.208, 22.608], [1.893, 9.732, 22.407], [3.542, 6.956, 18.103], [8.837, 4.715, 20.24], [0.144, 9.691, 24.36], [0.147, 6.883, 24.42], [3.327, 0.264, 19.6], [-0.064, 3.292, 20.613], [0.146, 8.32, 22.89], [1.35, 6.112, 17.586], [7.146, 3.077, 22.897], [8.954, 9.733, 20.218], [7.147, 6.885, 24.422], [3.647, 3.072, 22.894], [3.28, 6.55, 16.107], [7.069, 2.003, 18.825], [0.148, 1.632, 24.419], [8.894, 5.738, 23.997], [5.398, 1.959, 22.608], [9.56, 8.908, 18.546], [7.316, 5.606, 17.755], [5.397, 5.736, 23.998], [8.896, 1.96, 22.606], [0.145, 4.442, 24.365], [5.294, 5.948, 17.545], [3.796, 2.108, 19.113], [3.632, 3.326, 20.81], [1.896, 7.206, 22.604], [10.082, 4.221, 12.787], [7.145, 8.326, 22.894], [1.968, 6.467, 13.862], [4.891, 8.545, 18.281], [6.769, 2.084, 16.774], [2.019, 8.247, 18.746], [1.219, 6.487, 15.661], [8.237, 1.374, 15.908], [10.164, 0.629, 15.154], [8.64, 1.173, 19.832], [3.498, 2.49, 15.415], [1.042, 10.261, 16.053], [1.078, 0.507, 17.719], [0.298, 2.293, 13.701], [1.803, 3.078, 14.917], [0.856, 8.309, 15.881], [6.483, 8.93, 16.933], [6.766, 10.24, 18.415], [9.245, 1.662, 17.426], [3.724, 1.985, 17.157], [5.485, 7.931, 15.648], [4.727, 1.528, 14.369], [8.471, 4.792, 14.136], [10.099, 5.675, 15.3], [5.122, 5.983, 15.411], [4.344, 4.181, 15.395], [8.647, 2.673, 14.559], [5.539, 1.21, 19.956]]}, "run_times": ["melt and quench of 2 cells with the learned potential PET-MAD, 64 runs (170 atoms): 3,289 to 6,056 s each on 4 vCPUs (AMD EPYC, Intel Xeon).", "r²SCAN relaxation, 127 runs (170 atoms): 133 to 1,243 s each on 16 vCPUs (AMD EPYC, Intel Xeon).", "HSE06 single point, 4 runs (170 atoms): 658 to 1,104 s each on 16 vCPUs (AMD EPYC, Intel Xeon)."]}